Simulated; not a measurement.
{"material": "amorphous Al₀.₆Sc₀.₄O₁.₂₉N₀.₁₄ on monolayer WS₂", "family": "amorphous insulators on monolayer channels", "design": {"channel": "WS2", "host": "Al", "guest": "Sc", "share": 0.4, "nitrogen": 0.1}, "what": "one periodic stack of amorphous Al₀.₆Sc₀.₄O₁.₂₉N₀.₁₄ and monolayer WS₂, with two interfaces", "formula": "Al33Sc22W12H8N9O73S24", "method": "A stack is periodic, with one perfect trigonal prismatic sheet of 12 formula units between the two faces of a film of the insulator. The film was melted and quenched alone by the learned potential PET-MAD, with every mass set to 25 u, and four hydrogens on each face, which extra anions balance (two H₂O in an oxide). Restraints kept it within 21 Å, the anions apart, and each hydrogen on an anion near its face. That potential, with D3's dispersion, laid the sheet on the film and set the stack's height. Then r²SCAN+rVV10 relaxed its atoms for up to about eight steps at Γ, and r²SCAN at one other k-point lined up the sheet and the film's middle by the potentials at their atoms. The insulator's edges are medians over 6 cells of the glass alone, which PET-MAD quenched and r²SCAN relaxed. They are from PBE0 with 1/ε∞ of exact exchange, in one snapshot of PET-MAD's zero-point and 300 K vibrations. The sheet is cut from the 2H crystal, as r²SCAN+rVV10 relaxes that. Its edges are the free sheet's in HSE06, each moved as spin–orbit coupling moves r²SCAN's. The code is our DFT code, but for the crystal, the spin–orbit shifts and the glass's ε∞, which are VASP's.", "check_against_measurements": {"summary": "This method failed its check, against 20 barriers for holes by photoemission on MoS₂ and WS₂ of one or more layers. A change of insulator was 1.31 eV off (root mean square), where 0.5 was allowed and predicting no change gives 1.28. The values were 1.0 eV off, and the worst, one each of TiO₂ and ZnO, 2.5 eV. Three changes of channel on silica were 0.95 eV off, against 0.57. Six conduction edges by internal photoemission were from 0.4 eV too low to 1.4 eV too high. These figures are from before hydrogen was tethered to the anions in the melt. The channel's gap, which the barrier for electrons subtracts, is unchecked, as are the density, the permittivity and the bonds.", "properties": {}}, "caveats": ["The barriers rest on the dipoles of the film's faces, which the potential and the assumed amount of hydrogen set, and the standard errors leave that out. The potential feels no long-range field, and nothing keeps a film unpolarised. So a stack's barriers are for the film's middle, between faces whose own can differ by 2 eV. An insulator that is grown on a sheet may meet it quite differently, and its screening of the sheet's gap isn't included.", "A stack has a gap if r²SCAN gives it over 0.3 eV at its one k-point. The others are averaged in, and the mean is unsound if they are the majority.", "By our own rule, a cell is partly crystallised if its cations' strongest Bragg peak is over half a perfect crystal's. Glassy ones have 0.15 to 0.4 of it, and some lie between.", "The hybrid's gaps of these glasses can miss those of real films by about 2 eV either way. Silica's is 9.9 eV against a measured 8.9 (Afanas'ev and Stesmans, 2000).", "The quick quench leaves defects in some films, such as molecules of water, or silicon with under four anions."], "against_photoemission": "This very pair wasn't compared. In the check's Al₂O₃ on monolayer WS₂, the barrier for holes is 0.32 eV above one group's measured value. Nitrogen moves the valence edge, and this design may miss by another amount.", "this_stack": {"electron_barrier_ev": 2.255, "hole_barrier_ev": 1.583, "r2scan_gap_at_one_k_point_ev": 2.222}, "mean_of_all_stacks": {"electron_barrier_ev": 2.027, "hole_barrier_ev": 1.811, "percent_with_a_gap": 100.0}, "partly_crystallised": false, "strongest_bragg_peak_of_the_cations": 0.195, "closest_pair_across_without_hydrogen": {"atoms": "S–O", "angstrom": 2.89}, "hydrogens_on_no_anion": 0, "oxygens_with_two_or_more_hydrogens": 2, "quench_ps": 14.7, "structure_from_learned_potential": {"lattice_angstrom": [[10.97, 0.0, 0.0], [-5.485, 9.5, 0.0], [0.0, 0.0, 25.17]], "sites_fractional": [["W", 0.1763, 0.6897, 0.0646], ["S", 0.8433, 0.356, 0.0022], ["S", 0.8419, 0.357, 0.1266], ["W", 0.3431, 0.0236, 0.0642], ["S", 0.0106, 0.6891, 0.0017], ["S", 0.009, 0.6909, 0.1262], ["W", 0.1757, 0.1897, 0.0653], ["S", 0.8439, 0.8574, 0.001], ["S", 0.8438, 0.8576, 0.1221], ["W", 0.3432, 0.5254, 0.0657], ["S", 0.012, 0.1923, 0.0021], ["S", 0.0084, 0.1893, 0.1267], ["W", 0.5097, 0.8567, 0.0643], ["S", 0.1763, 0.5228, 0.003], ["S", 0.1757, 0.5237, 0.1272], ["W", 0.511, 0.357, 0.0647], ["S", 0.1779, 0.0255, 0.0019], ["S", 0.1758, 0.0225, 0.1265], ["W", 0.6751, 0.6889, 0.0626], ["S", 0.3438, 0.3598, 0.0052], ["S", 0.3442, 0.3572, 0.1273], ["W", 0.8433, 0.026, 0.0631], ["S", 0.5075, 0.6894, 0.0018], ["S", 0.5128, 0.6918, 0.1264], ["W", 0.6757, 0.1899, 0.0642], ["S", 0.3424, 0.8557, 0.002], ["S", 0.3431, 0.8572, 0.1268], ["W", 0.8433, 0.5233, 0.0639], ["S", 0.5092, 0.1906, 0.002], ["S", 0.5096, 0.1904, 0.1264], ["W", 0.0123, 0.8572, 0.063], ["S", 0.6756, 0.5218, 0.0013], ["S", 0.6776, 0.5259, 0.1253], ["W", 0.0094, 0.3565, 0.0648], ["S", 0.6754, 0.0236, 0.0017], ["S", 0.6769, 0.0239, 0.1261], ["O", 0.5764, 0.6749, 0.2817], ["O", 0.8438, 0.8152, 0.2361], ["O", 0.2233, 0.8057, 0.7847], ["O", 0.5318, 0.3891, 0.7292], ["Al", 0.5982, 0.5148, 0.6655], ["N", 0.0062, 0.3968, 0.7759], ["Al", 0.1697, 0.1867, 0.8352], ["Al", 0.5604, 0.3282, 0.2746], ["O", 0.1552, 0.9118, 0.2649], ["Sc", 0.6074, 0.7407, 0.4216], ["O", 0.3487, 0.0526, 0.3435], ["Sc", 0.0224, 0.6234, 0.7985], ["Sc", 0.6867, 0.8209, 0.6875], ["O", 0.8643, 0.9864, 0.6726], ["O", 0.4328, 0.6588, 0.565], ["Al", 0.4908, 0.6957, 0.7678], ["O", 0.1884, 0.604, 0.5228], ["O", 0.4063, 0.8594, 0.2779], ["Al", 0.3206, 0.9858, 0.8012], ["Sc", 0.5782, 0.9876, 0.7882], ["Sc", 0.6471, 0.7346, 0.5529], ["O", 0.6034, 0.6125, 0.4837], ["O", 0.6718, 0.1657, 0.5262], ["Al", 0.8156, 0.335, 0.7663], ["Al", 0.4061, 0.4334, 0.8532], ["O", 0.6258, 0.6569, 0.7442], ["Al", 0.4667, 0.0368, 0.296], ["O", 0.431, 0.9666, 0.8465], ["N", 0.3066, 0.2537, 0.8911], ["O", 0.2683, 0.6128, 0.6654], ["Sc", 0.913, 0.0827, 0.3459], ["Sc", 0.5863, 0.8557, 0.3146], ["O", 0.712, 0.9474, 0.5757], ["O", 0.3947, 0.3066, 0.3035], ["O", 0.8948, 0.2342, 0.6113], ["O", 0.8222, 0.6584, 0.3218], ["O", 0.607, 0.3806, 0.4757], ["Al", 0.1247, 0.1241, 0.4269], ["Al", 0.1898, 0.4341, 0.5151], ["Sc", 0.8692, 0.3438, 0.549], ["O", 0.2306, 0.476, 0.3348], ["O", 0.9946, 0.0749, 0.7952], ["O", 0.3295, 0.7821, 0.4441], ["O", 0.2992, 0.2647, 0.4143], ["Al", 0.7481, 0.5643, 0.4853], ["O", 0.7989, 0.479, 0.7903], ["O", 0.1668, 0.7448, 0.3507], ["O", 0.4607, 0.113, 0.439], ["Sc", 0.2925, 0.924, 0.4161], ["Al", 0.0723, 0.3575, 0.3023], ["O", 0.5459, 0.5111, 0.3845], ["Sc", 0.3364, 0.7415, 0.8479], ["Al", 0.9683, 0.7102, 0.6873], ["O", 0.1967, 0.0388, 0.8151], ["O", 0.0625, 0.6246, 0.7132], ["O", 0.1201, 0.5959, 0.858], ["N", 0.3276, 0.5386, 0.8766], ["O", 0.4138, 0.459, 0.6561], ["Al", 0.0752, 0.2885, 0.6264], ["Al", 0.3549, 0.553, 0.6206], ["Al", 0.7367, 0.2393, 0.3553], ["N", 0.9297, 0.5147, 0.6091], ["O", 0.4591, 0.704, 0.3681], ["Al", 0.7202, 0.6502, 0.2658], ["O", 0.4147, 0.8993, 0.5426], ["O", 0.3287, 0.5439, 0.4637], ["O", 0.4438, 0.0519, 0.7471], ["O", 0.5772, 0.8397, 0.4884], ["O", 0.5395, 0.8069, 0.8245], ["O", 0.9397, 0.7693, 0.8188], ["Al", 0.1804, 0.1403, 0.5435], ["Sc", 0.196, 0.7605, 0.2734], ["Sc", 0.1994, 0.0915, 0.2989], ["N", 0.5288, 0.8468, 0.7203], ["Al", 0.9567, 0.3179, 0.4247], ["N", 0.9152, 0.2784, 0.3439], ["Al", 0.3792, 0.724, 0.504], ["O", 0.5777, 0.5052, 0.836], ["O", 0.2581, 0.058, 0.5822], ["O", 0.5085, 0.1638, 0.2487], ["Sc", 0.1097, 0.0049, 0.6488], ["O", 0.0036, 0.1806, 0.4178], ["Al", 0.8679, 0.0576, 0.61], ["Al", 0.1634, 0.4653, 0.8326], ["N", 0.2942, 0.5903, 0.773], ["O", 0.7869, 0.5772, 0.6919], ["O", 0.0864, 0.4946, 0.2557], ["O", 0.0313, 0.8721, 0.7222], ["O", 0.0821, 0.1952, 0.2923], ["O", 0.1828, 0.4418, 0.5899], ["O", 0.0925, 0.7899, 0.442], ["O", 0.1267, 0.0467, 0.4851], ["O", 0.6471, 0.4838, 0.2405], ["O", 0.7823, 0.9833, 0.271], ["Sc", 0.4251, 0.5116, 0.3238], ["O", 0.7691, 0.1645, 0.7971], ["O", 0.6106, 0.3709, 0.6327], ["Al", 0.0707, 0.6395, 0.4793], ["Sc", 0.5005, 0.2132, 0.6925], ["Al", 0.1457, 0.4998, 0.7231], ["O", 0.6143, 0.062, 0.3342], ["O", 0.8031, 0.688, 0.5408], ["Sc", 0.3085, 0.3316, 0.7181], ["O", 0.2939, 0.3311, 0.7965], ["Al", 0.2737, 0.91, 0.5729], ["Al", 0.7126, 0.5233, 0.3676], ["O", 0.0583, 0.5123, 0.4261], ["Al", 0.9488, 0.2115, 0.8022], ["Al", 0.6582, 0.5181, 0.7759], ["N", 0.6517, 0.3451, 0.3425], ["O", 0.7665, 0.2576, 0.428], ["Al", 0.6003, 0.9807, 0.5333], ["Al", 0.7841, 0.4286, 0.6565], ["Sc", 0.4256, 0.4229, 0.4663], ["O", 0.7384, 0.8911, 0.373], ["Al", 0.6217, 0.2272, 0.469], ["N", 0.0599, 0.1265, 0.5984], ["Sc", 0.4509, 0.2454, 0.3792], ["O", 0.0705, 0.9993, 0.3693], ["O", 0.1146, 0.7635, 0.547], ["O", 0.0726, 0.2788, 0.8552], ["O", 0.1332, 0.3417, 0.6919], ["Al", 0.9369, 0.675, 0.5716], ["Sc", 0.2461, 0.6184, 0.3905], ["Al", 0.0269, 0.9333, 0.7845], ["O", 0.2736, 0.3234, 0.5223], ["O", 0.7316, 0.2923, 0.704], ["O", 0.894, 0.532, 0.5069], ["O", 0.2875, 0.1553, 0.6906], ["Sc", 0.3194, 0.7976, 0.709], ["O", 0.985, 0.7951, 0.6266], ["O", 0.0045, 0.3302, 0.5003], ["O", 0.8169, 0.6289, 0.4205], ["O", 0.6422, 0.677, 0.6307], ["Sc", 0.9906, 0.776, 0.3754], ["Sc", 0.1472, 0.6272, 0.6037], ["O", 0.2633, 0.8405, 0.6378], ["H", 0.0288, 0.4643, 0.2241], ["H", 0.864, 0.8294, 0.1982], ["H", 0.8196, 0.8978, 0.2492], ["H", 0.7904, 0.0517, 0.2454], ["H", 0.8796, 0.7483, 0.8502], ["H", 0.2723, 0.2627, 0.9274], ["H", 0.3044, 0.5222, 0.9161], ["H", 0.3593, 0.2007, 0.8973]]}, "structure_after_r2scan": {"lattice_angstrom": [[10.97, 0.0, 0.0], [-5.485, 9.5, 0.0], [0.0, 0.0, 25.17]], "sites_fractional": [["W", 0.2581, 0.7683, 0.0699], ["S", 0.9243, 0.4341, 0.0068], ["S", 0.9235, 0.4344, 0.1314], ["W", 0.4251, 0.1013, 0.0702], ["S", 0.0919, 0.7683, 0.0072], ["S", 0.09, 0.7667, 0.1321], ["W", 0.2578, 0.268, 0.0698], ["S", 0.9257, 0.9353, 0.0063], ["S", 0.9247, 0.9369, 0.1304], ["W", 0.4247, 0.6016, 0.0698], ["S", 0.0922, 0.2694, 0.0068], ["S", 0.0905, 0.2679, 0.1318], ["W", 0.5908, 0.9341, 0.0695], ["S", 0.258, 0.6023, 0.0076], ["S", 0.2578, 0.6011, 0.1322], ["W", 0.5913, 0.4344, 0.0691], ["S", 0.2581, 0.1001, 0.0082], ["S", 0.2578, 0.1014, 0.1325], ["W", 0.7581, 0.7685, 0.0686], ["S", 0.4244, 0.4352, 0.0074], ["S", 0.4252, 0.4346, 0.132], ["W", 0.925, 0.1024, 0.0685], ["S", 0.5901, 0.7677, 0.0069], ["S", 0.5924, 0.7681, 0.1319], ["W", 0.757, 0.2678, 0.0691], ["S", 0.4242, 0.9344, 0.0074], ["S", 0.425, 0.9348, 0.1325], ["W", 0.9243, 0.6011, 0.0688], ["S", 0.5902, 0.267, 0.0068], ["S", 0.5919, 0.2691, 0.1317], ["W", 0.0912, 0.9344, 0.0697], ["S", 0.7578, 0.6011, 0.0063], ["S", 0.7578, 0.6017, 0.1305], ["W", 0.0911, 0.4348, 0.0695], ["S", 0.7565, 0.1007, 0.0068], ["S", 0.7584, 0.1015, 0.1316], ["O", 0.5582, 0.6539, 0.2785], ["O", 0.8208, 0.7911, 0.2303], ["O", 0.2041, 0.7904, 0.7827], ["O", 0.5097, 0.37, 0.7273], ["Al", 0.5759, 0.4912, 0.6625], ["N", 0.988, 0.3805, 0.775], ["Al", 0.1503, 0.171, 0.8352], ["Al", 0.5386, 0.3058, 0.2716], ["O", 0.1148, 0.8825, 0.265], ["Sc", 0.586, 0.7205, 0.4193], ["O", 0.3269, 0.031, 0.3405], ["Sc", 0.004, 0.61, 0.7976], ["Sc", 0.6699, 0.7997, 0.6866], ["O", 0.8509, 0.9623, 0.669], ["O", 0.4117, 0.6362, 0.5621], ["Al", 0.4726, 0.6797, 0.7663], ["O", 0.1689, 0.5848, 0.5202], ["O", 0.38, 0.8366, 0.276], ["Al", 0.3021, 0.9695, 0.7997], ["Sc", 0.5606, 0.9719, 0.7872], ["Sc", 0.6262, 0.7142, 0.5511], ["O", 0.584, 0.5927, 0.4812], ["O", 0.6497, 0.1446, 0.5245], ["Al", 0.7972, 0.3193, 0.765], ["Al", 0.3861, 0.4179, 0.8534], ["O", 0.6076, 0.6393, 0.7447], ["Al", 0.4456, 0.0152, 0.2935], ["O", 0.4113, 0.9492, 0.845], ["N", 0.2835, 0.2417, 0.8932], ["O", 0.2507, 0.5948, 0.6637], ["Sc", 0.8923, 0.0616, 0.3444], ["Sc", 0.5652, 0.8334, 0.3114], ["O", 0.6912, 0.927, 0.5741], ["O", 0.3742, 0.2862, 0.3009], ["O", 0.8729, 0.2137, 0.61], ["O", 0.8025, 0.6362, 0.3191], ["O", 0.5856, 0.359, 0.473], ["Al", 0.1045, 0.1047, 0.4255], ["Al", 0.1704, 0.4159, 0.5133], ["Sc", 0.8489, 0.3232, 0.5471], ["O", 0.2113, 0.4541, 0.3333], ["O", 0.9767, 0.0596, 0.7944], ["O", 0.3109, 0.7631, 0.4416], ["O", 0.2788, 0.2437, 0.4118], ["Al", 0.7273, 0.5428, 0.4835], ["O", 0.7792, 0.4639, 0.7879], ["O", 0.1475, 0.727, 0.3502], ["O", 0.4404, 0.0912, 0.436], ["Sc", 0.27, 0.902, 0.4136], ["Al", 0.0523, 0.338, 0.3015], ["O", 0.5251, 0.4888, 0.3819], ["Sc", 0.3171, 0.7252, 0.8454], ["Al", 0.9467, 0.6901, 0.6865], ["O", 0.1799, 0.0246, 0.8144], ["O", 0.043, 0.6062, 0.7115], ["O", 0.1015, 0.5808, 0.8562], ["N", 0.3089, 0.5247, 0.8756], ["O", 0.3912, 0.435, 0.6535], ["Al", 0.0543, 0.2707, 0.625], ["Al", 0.336, 0.5336, 0.6189], ["Al", 0.7151, 0.2169, 0.3534], ["N", 0.9094, 0.4931, 0.6073], ["O", 0.4397, 0.6834, 0.3648], ["Al", 0.7012, 0.6284, 0.2627], ["O", 0.393, 0.878, 0.5407], ["O", 0.3092, 0.5248, 0.4607], ["O", 0.4253, 0.0335, 0.7455], ["O", 0.5567, 0.8199, 0.4865], ["O", 0.52, 0.7902, 0.8227], ["O", 0.9269, 0.7567, 0.8215], ["Al", 0.162, 0.1221, 0.5423], ["Sc", 0.1698, 0.737, 0.2736], ["Sc", 0.1777, 0.0715, 0.298], ["N", 0.5139, 0.8309, 0.7188], ["Al", 0.9358, 0.2977, 0.423], ["N", 0.8944, 0.2576, 0.3421], ["Al", 0.3587, 0.7053, 0.5022], ["O", 0.5565, 0.4821, 0.8357], ["O", 0.2377, 0.039, 0.5811], ["O", 0.4832, 0.1404, 0.2458], ["Sc", 0.0816, 0.985, 0.6485], ["O", 0.9825, 0.16, 0.4161], ["Al", 0.8484, 0.0384, 0.608], ["Al", 0.1442, 0.4493, 0.8312], ["N", 0.2759, 0.5758, 0.7711], ["O", 0.7647, 0.5569, 0.6882], ["O", 0.0637, 0.4836, 0.2584], ["O", 0.0059, 0.8499, 0.7224], ["O", 0.0622, 0.1758, 0.2907], ["O", 0.162, 0.4233, 0.5882], ["O", 0.0706, 0.7693, 0.4407], ["O", 0.1065, 0.028, 0.4838], ["O", 0.6273, 0.4613, 0.2373], ["O", 0.7639, 0.9596, 0.2672], ["Sc", 0.4054, 0.4898, 0.3208], ["O", 0.7506, 0.15, 0.7968], ["O", 0.5884, 0.3471, 0.6307], ["Al", 0.0495, 0.6188, 0.4778], ["Sc", 0.4766, 0.1915, 0.6906], ["Al", 0.126, 0.4824, 0.7219], ["O", 0.5942, 0.0401, 0.3306], ["O", 0.78, 0.6632, 0.5401], ["Sc", 0.287, 0.3126, 0.7173], ["O", 0.2749, 0.3153, 0.7964], ["Al", 0.2525, 0.8908, 0.5718], ["Al", 0.6924, 0.5022, 0.365], ["O", 0.038, 0.4924, 0.424], ["Al", 0.93, 0.1962, 0.802], ["Al", 0.6343, 0.497, 0.7749], ["N", 0.6309, 0.3232, 0.3394], ["O", 0.7446, 0.2349, 0.426], ["Al", 0.5791, 0.9599, 0.5318], ["Al", 0.7629, 0.4069, 0.6547], ["Sc", 0.4057, 0.403, 0.4643], ["O", 0.7173, 0.8692, 0.3699], ["Al", 0.6001, 0.2051, 0.467], ["N", 0.0404, 0.1098, 0.596], ["Sc", 0.4312, 0.2245, 0.3773], ["O", 0.05, 0.9796, 0.3679], ["O", 0.0938, 0.7429, 0.5456], ["O", 0.0534, 0.2632, 0.8547], ["O", 0.1126, 0.3236, 0.6905], ["Al", 0.9161, 0.6536, 0.5706], ["Sc", 0.2273, 0.5971, 0.3893], ["Al", 0.0092, 0.9175, 0.7845], ["O", 0.2539, 0.3054, 0.5203], ["O", 0.71, 0.2729, 0.7034], ["O", 0.8732, 0.5108, 0.5049], ["O", 0.2637, 0.1345, 0.6903], ["Sc", 0.3024, 0.7799, 0.7078], ["O", 0.9667, 0.775, 0.6256], ["O", 0.9845, 0.3107, 0.4983], ["O", 0.7957, 0.6063, 0.4184], ["O", 0.6168, 0.6551, 0.6293], ["Sc", 0.9689, 0.7549, 0.374], ["Sc", 0.1281, 0.6082, 0.6025], ["O", 0.2461, 0.822, 0.6363], ["H", 0.9866, 0.4525, 0.2336], ["H", 0.9233, 0.8261, 0.2325], ["H", 0.7973, 0.8786, 0.2449], ["H", 0.7737, 0.03, 0.2419], ["H", 0.8533, 0.728, 0.8475], ["H", 0.2454, 0.2537, 0.9283], ["H", 0.2812, 0.508, 0.9147], ["H", 0.3356, 0.1891, 0.9013]]}, "definitions": "The barrier for holes is the channel's valence edge less the insulator's, and that for electrons is the insulator's conduction edge less the channel's. By our own rule, the glass's valence edge passes over one filled level for every 20 anions, which in oxides usually puts it 0.2 to 0.7 eV under the highest, and with nitrogen can put it further. Its conduction edge passes over up to as many empty levels that are spread over fewer than ten atoms.", "run_times": ["r²SCAN and HSE06 on the channel in our DFT code, 2 runs (3 to 12 atoms): 22 to 28 s each on 16 vCPUs (AMD EPYC, Intel Xeon).", "melt, quench and vibrations of the glass with PET-MAD, 6 runs (119 atoms): 2,508 to 2,598 s each on 4 vCPUs (AMD EPYC).", "r²SCAN relaxation of the glass in our DFT code, 6 runs (119 atoms): 114 to 399 s each on 16 vCPUs (AMD EPYC).", "levels of the glass in our DFT code, once with HSE06 and twice with dielectric-dependent PBE0, 6 runs (119 atoms): 229 to 362 s each on 16 vCPUs (AMD EPYC).", "melt and quench of the film with PET-MAD, 16 runs (145 atoms): 1,000 to 2,717 s each on 4 vCPUs (AMD EPYC, Intel Xeon).", "relaxation of the sheet on the film with PET-MAD and D3, 16 runs (181 atoms): 473 to 828 s each on 4 vCPUs (AMD EPYC).", "r²SCAN+rVV10 relaxation of the stack in our DFT code, 16 runs (181 atoms): 80 to 136 s each on 16 vCPUs (AMD EPYC, Intel Xeon)."]}